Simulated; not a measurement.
{"formula": "HfTaN2", "space_group": "Pbcm", "property": "Bader charges", "method": {"name": "r²SCAN, with Bader's analysis of the density", "program": "our DFT code", "known_error": "In our tests on over 100 crystals, our DFT code's and VASP's mean charges of an element differed by 0.01 e in the median, and by about 0.3 e at most, in perchlorates, where our DFT code's match a calculation with all the electrons."}, "notes": ["A Bader charge is not an oxidation state: in a salt it's usually smaller, and in an alloy it also counts how the atoms share the space.", "Our own script averages the atoms' charges, and gives any maximum of the density on a bond between two like atoms of a non-metal or metalloid to those atoms.", "Electrons between the atoms, as in an electride, count as an atom's unless the density has a maximum there.", "The values leave out spin–orbit coupling."], "values": {"mean_charges_e": {"Hf": 1.95, "Ta": 1.7, "N": -1.83}, "mean_basin_volumes_Å3": {"Hf": 11.1, "Ta": 12.1, "N": 10.5}}, "structure": {"cell": {"a": 6.096, "b": 5.265, "c": 5.518}, "sites": [["Hf", "4d", 0.1277, 0.0819, 0.25], ["Ta", "4d", 0.3785, 0.5852, 0.25], ["N", "4c", 0.3812, 0.25, 0], ["N", "4c", 0.8675, 0.25, 0]], "relaxed_in": "r²SCAN", "starting_structure": "a calculated one from the Alexandria database"}, "ground_state": {"method": "r²SCAN", "program": "our DFT code", "energy_above_hull_meV_per_atom": 102, "magnetic_order": "none"}, "run_times": {"this_property": ["Our DFT code, r²SCAN single point with Bader charges (16 atoms, 504 k-points): 18 s on 16 vCPUs (AMD EPYC)."]}}